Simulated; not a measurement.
{"formula": "PuCoSn", "space_group": "P-62m", "property": "electric field gradients and quadrupole couplings", "method": {"name": "r²SCAN", "program": "dft", "known_error": "In our tests on 74 crystals, none a known magnet or with a U, 83 quadrupole couplings lay typically 10% from the measured ones, but small ones can be far off, and in four salts with nearly degenerate d orbitals Fe's Mössbauer splittings were mostly 1.6 to 3 times too large."}, "notes": ["The gradients are for atoms at rest. Vzz is the tensor's principal value of largest size. A coupling is the size of eQVzz/h, for the isotope's tabulated quadrupole moment Q (Stone, IAEA, INDC(NDS)-0833, 2021). A site's number counts its element's sites in the structure's order.", "Spin–orbit coupling is left out, which can move the gradients at and beside Pu and Sn. In our tests it moved some heavy elements' by next to nothing, and Bi's in Bi₂Se₃ by over half.", "The gradients are those of the magnetic state, whose order, uneven filling of the orbitals or slight distortion can give a site a gradient or an asymmetry that the structure's symmetry forbids. Where it makes a site's atoms differ, the largest is given. An NQR line leaves out the hyperfine field of that order, which would split it.", "The remaining notes are on the crystal's structure and ground state.", "r²SCAN puts the magnetic metals Cr, Fe and Co too low in energy beside many of their compounds, so one that has been made can seem unstable, most of all where that element is among its competing phases.", "A partly filled 5f shell has several states in r²SCAN, and a calculation can end in one that is up to 0.1 eV per atom above the lowest, with another gap and another ranking of the magnetic orders. In our tests, r²SCAN's volumes for metals with moments on plutonium ran from 6% too small to 10% too large.", "The ground state's moments on plutonium are the spins alone, without the orbital moments that spin–orbit coupling brings. The real moments on plutonium, and their order, may be quite different, and in many such metals they vanish.", "DFT can miss strong correlation in the 5f bands of plutonium, so the real states at the Fermi level may be quite different.", "r²SCAN can give a metal moments that are too large, or that the real one lacks, and can choose the wrong order."], "caution": "Some of these results are doubtful; see the notes after them.", "values": {"sites": {"Pu": {"Vzz_1e21_V_per_m2": null}, "Co1": {"Vzz_1e21_V_per_m2": 2.95, "asymmetry": 0.0, "Vzz_axis": "along c", "isotope": "59Co", "quadrupole_coupling_size_MHz": 30.0, "highest_NQR_line_MHz": 6.43}, "Co2": {"Vzz_1e21_V_per_m2": 8.17, "asymmetry": 0.0, "Vzz_axis": "along c", "isotope": "59Co", "quadrupole_coupling_size_MHz": 83.0, "highest_NQR_line_MHz": 17.8}, "Sn": {"Vzz_1e21_V_per_m2": 6.35, "asymmetry": 0.51}}}, "structure": {"cell": {"a": 7.353, "c": 3.878}, "sites": [["Pu", "3f", 0.414, 0, 0], ["Co", "1a", 0, 0, 0], ["Co", "2d", "1/3", "2/3", 0.5], ["Sn", "3g", 0.7517, 0, 0.5]], "relaxed_in": "r²SCAN", "starting_structure": "a calculated one from the Open Quantum Materials Database"}, "ground_state": {"method": "r²SCAN", "program": "dft", "energy_above_hull_meV_per_atom": 98, "magnetic_order": "ferrimagnetic"}, "notes_on_the_results": {"notes": ["In 10²¹ V/m², Vzz comes out as −4.86 (asymmetry 0.51) at Pu. That isn't given as a value, since the f shell may be partly filled, and this calculation can't be relied on for which of its orbitals are filled.", "By Löwdin's projections, Co1's d orbitals hold 8.01 electrons, and dxy + dx²−y² − (dxz + dyz)/2 − dz² is +0.09, with z along the axis of Vzz; Co2's d orbitals hold 7.77 electrons, and dxy + dx²−y² − (dxz + dyz)/2 − dz² is +0.06, with z along the axis of Vzz. These counts move charge from anions to cations, so they compare only between sites with like neighbours, and to about 0.03 electron. A positive imbalance makes Vzz more positive, but uneven p orbitals, which aren't counted, often outweigh it.", "At Sn, a coarser mesh of k-points may change the gradient by up to a quarter, or by 0.04 × 10²¹ V/m² where it is small.", "The remaining notes are on the crystal's structure and ground state.", "The search of magnetic orders also led to another form, with space group Amm2 and 20.22 Å³ per atom, which is 12 meV per atom lower, and which the energy above the hull doesn't count.", "Spin–orbit coupling takes the ground state's density of states at the Fermi level from 1.18 to 0.85 per eV per atom. So large a change may come from a sharp peak, and is then unreliable."]}, "run_times": {"this_property": ["r²SCAN single point with electric field gradients, 2 runs (9 atoms, spin-polarised): 75 s (1,296 k-points) and 9.4 min (2,541 k-points) on 16 vCPUs.", "r²SCAN single point (9 atoms, 637 k-points, spin-polarised): 4.7 min on 4 vCPUs (Intel Xeon).", "Together these used 3.2 vCPU-hours."]}}